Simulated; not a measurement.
{"formula": "CeFe4As12", "space_group": "Im-3", "property": "electric field gradients and quadrupole couplings", "method": {"name": "r²SCAN", "program": "dft", "known_error": "In our tests on 74 crystals, none a known magnet or with a U, 83 quadrupole couplings lay typically 10% from the measured ones, but small ones can be far off, and in four salts with nearly degenerate d orbitals Fe's Mössbauer splittings were mostly 1.6 to 3 times too large."}, "notes": ["The gradients are for atoms at rest. Vzz is the tensor's principal value of largest size. A coupling is the size of eQVzz/h, for the isotope's tabulated quadrupole moment Q (Stone, IAEA, INDC(NDS)-0833, 2021).", "Spin–orbit coupling is left out, which can move the gradients at and beside Ce. In our tests it moved some heavy elements' by next to nothing, and Bi's in Bi₂Se₃ by over half.", "The gradients are those of the magnetic state, whose order, uneven filling of the orbitals or slight distortion can give a site a gradient or an asymmetry that the structure's symmetry forbids. Where it makes a site's atoms differ, the largest is given. An NQR line leaves out the hyperfine field of that order, which would split it.", "The remaining notes are on the crystal's structure and ground state.", "r²SCAN leaves the 4f electron of trivalent Ce at the Fermi level, which can make an insulator a metal. A partly filled 4f shell has several states in r²SCAN, and a calculation can end in one that is up to 0.1 eV per atom above the lowest.", "r²SCAN can give a metal moments that are too large, or that the real one lacks, and can choose the wrong order."], "caution": "Some of these results are doubtful; see the notes after them.", "structure": {"cell": {"a": 8.268}, "sites": [["Ce", "2a", 0, 0, 0], ["Fe", "8c", 0.25, 0.25, 0.25], ["As", "24g", 0, 0.1551, 0.3434]], "relaxed_in": "r²SCAN", "starting_structure": "a calculated one from the Materials Project"}, "values": {"sites": {"Ce": {"Vzz_1e21_V_per_m2": 0.0}, "Fe": {"Vzz_1e21_V_per_m2": 2.68, "asymmetry": 0.0}, "As": {"Vzz_1e21_V_per_m2": -14.9, "asymmetry": 0.38, "Vzz_axis": "along ⟨100⟩", "isotope": "75As", "quadrupole_coupling_size_MHz": 112, "highest_NQR_line_MHz": 57.3}}}, "ground_state": {"method": "r²SCAN", "program": "dft", "energy_above_hull_meV_per_atom": 0, "magnetic_order": "ferrimagnetic"}, "notes_on_the_results": {"notes": ["By Löwdin's projections, As's p orbital along the axis of Vzz holds 1.26 electrons, and the two across it 1.06 each on average. These counts move charge from anions to cations, so they compare only between sites with like neighbours, and to about 0.03 electron. In our tests an imbalance of under 0.2 electron followed the gradient poorly.", "At Fe, a coarser mesh of k-points may change the gradient by up to a quarter, or by 0.04 × 10²¹ V/m² where it is small.", "The remaining notes are on the crystal's structure and ground state.", "The ground state's bands, in r²SCAN, touch or overlap only slightly, and that functional can close a real gap."]}, "run_times": {"this_property": ["r²SCAN single point with electric field gradients, 2 runs (17 atoms, spin-polarised): 72 s (7×7×7 k-mesh) and 5.3 min (9×9×9 k-mesh) on 16 vCPUs (AMD EPYC).", "r²SCAN single point (17 atoms, 7×7×7 k-mesh, spin-polarised): 87 s on 16 vCPUs (AMD EPYC).", "Together these used 2.1 vCPU-hours."]}}